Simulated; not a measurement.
{"formula": "InNbO4", "space_group": "P2/c", "property": "point defect", "of": {"defect": "O vacancy", "site": ["O", "4g", 0.2403, 0.1188, 0.5985]}, "method": {"name": "DD-RSH-CAM supercell at one k-point, with the atoms relaxed from where r²SCAN left them after a search in PBEsol, and corrected for its size, with r²SCAN's changes of energy in a larger supercell of 240 atoms", "program": "VASP 6.6.1, with our DFT code for the band gap and the permittivities, and pydefect 0.10.1 for the correction", "known_error": "Seven anion vacancies' levels were 0.2 eV from measured ones on average; those tests had no larger supercell and no relaxation in the hybrid."}, "notes": ["An element's sites are numbered in the order in which the structure lists them.", "The remaining notes are on the crystal's structure and ground state.", "In a wide-gap oxide of Ti, V, Nb, Ta, Mo or W, the gap in r²SCAN is typically 0 to 15% below the measured edge of absorption, by our tests."], "caution": "Some of these results are doubtful; see the notes after them.", "structure": {"cell": {"a": 4.858, "b": 5.798, "c": 5.153, "beta": 91.02}, "sites": [["In", "2e", 0, 0.1811, 0.25], ["Nb", "2f", 0.5, 0.6782, 0.25], ["O", "4g", 0.2403, 0.1188, 0.5985], ["O", "4g", 0.2851, 0.3974, 0.0615]], "relaxed_in": "r²SCAN", "starting_structure": "a measured one from the Crystallography Open Database"}, "values": {"host_band_gap_eV": 5.95, "stable_charges": [2, 0, -1, -2], "further_charges_may_be_stable": true, "transition_levels": [{"charges": "+2/0", "above_valence_band_eV": 4.07, "below_conduction_band_eV": 1.88}, {"charges": "0/-1", "above_valence_band_eV": 4.54, "below_conduction_band_eV": 1.41}, {"charges": "-1/-2", "above_valence_band_eV": 5.86, "below_conduction_band_eV": 0.09}]}, "ground_state": {"method": "r²SCAN", "program": "our DFT code", "energy_above_hull_meV_per_atom": 0, "magnetic_order": "none"}, "notes_on_the_results": {"notes": ["Charges from +2 to −2 were calculated, in a supercell of 96 atoms whose images lie 11.3 Å apart. There, at one mean-value k-point, away from Γ, VASP relaxed 29 defect structures with PBEsol, and then, with r²SCAN, the best at each charge that the defect held. A relaxation stops, often at its first step in the second functional, once it is predicted to gain under 4 meV more in the first or 8 meV in the second, and that gain is counted. One that runs out of steps may have up to 50 meV left. The size correction (after Kumagai and Oba) uses a static permittivity of 16 to 26 by axis. Each of two sites of O had its own search through the charges. The numbers here are for the site O1, on which the defect costs least in r²SCAN, to within 0.1 eV, in mid-gap.", "VASP then relaxed the perfect cell and five of the defect's structures in DD-RSH-CAM, on the same lattice. The perfect cell's atoms moved by up to 0.03 Å, which gained 0.33 eV, and the defect's structures were given the same moves beforehand. The valence-band top is the perfect cell's highest level, moved by r²SCAN's step from its k-point to the true top. The gap of 5.95 eV is DD-RSH-CAM's by our DFT code on r²SCAN's structure, plus the 0.10 eV by which relaxing widened it at the cell's k-point. DD-RSH-CAM's share of exact exchange falls from 100% at short range to 21% at long range, which is the inverse of the crystal's electronic permittivity, and is half way between at 0.3 Å. Where a band edge is made of d levels whose shell isn't full, DD-RSH-CAM's gap can be far too wide: by 1 to 3 eV in the monoxides from MnO to NiO (Liu et al., 2020, J. Phys.: Condens. Matter 32, 015502). In our tests it is 0.7 eV too wide in TiO₂, whose shell is empty, and in LiCoO₂, whose cobalt has no moment, it is 6.5 eV where HSE06 gives 4.2.", "With r²SCAN, VASP also relaxed the states that are stable or nearly so in a larger supercell, of 240 atoms whose images lie 15.5 Å apart, and corrected them likewise. That changed their energies by 0.00 eV at +2, +0.02 eV at +1, +0.01 eV at 0, −0.02 eV at −1 and −0.04 eV at −2. DD-RSH-CAM wasn't run in that cell, and its energies at those charges are given the same changes.", "As the Fermi level rises through the gap, the defect's charge seems to go from +2 to 0, then −1, then −2. (+2/0) lies 4.07 eV above the valence-band top and 1.88 eV below the conduction-band bottom. It takes more than one electron at once (negative U), and there the charge +1 lies 0.11 eV higher. (0/−1) lies 4.54 eV above the valence-band top and 1.41 eV below the conduction-band bottom. (−1/−2) lies 5.86 eV above the valence-band top and 0.09 eV below the conduction-band bottom.", "Counting from the valence-band top, the study from r²SCAN's energies, in HSE06's gap of 4.8 eV, has (+2/0) at 3.27 eV; (0/−1) at 4.09 eV; (−1/−2) at 4.67 eV. That puts (+2/0) 1.53 eV, (0/−1) 0.71 eV and (−1/−2) 0.14 eV below HSE06's conduction-band bottom.", "At a charge of +2, its nearest Nb (at first 1.87 Å away) moves about 0.5 Å outwards, and its 2 nearest In (at first 2.16 to 2.25 Å away) move about 0.2 Å outwards. At a charge of 0, its nearest Nb (at first 1.87 Å away) moves about 0.2 Å outwards, and its 2 nearest In (at first 2.16 to 2.25 Å away) move by up to 0.5 Å inwards. At a charge of −1, with one unpaired electron and 85% of the atoms' spin on one Nb, its nearest Nb (at first 1.87 Å away) moves about 0.1 Å outwards, and its 2 nearest In (at first 2.16 to 2.25 Å away) move by up to 0.4 Å inwards. At a charge of −2, its nearest Nb (at first 1.87 Å away) moves about 0.2 Å inwards, and its 2 nearest In (at first 2.16 to 2.25 Å away) move about 0.3 Å inwards.", "The defect's own relaxation in DD-RSH-CAM gained 0.04 eV at +2, 0.05 eV at +1, 0.05 eV at 0, 0.16 eV at −1 and 0.08 eV at −2.", "The following capture's numbers are only for information, and aren't settled, since one of its two states isn't counted as stable. At a charge of 0 the defect can capture a hole from the valence-band top, which frees 3.96 eV. The atoms then move, by 4.7 amu^½ Å in mass-weighted distance, and give 1.27 eV to phonons, so the emission peaks at 2.69 eV. Of that relaxation, 0.31 eV is the correction for the cell's size, mostly for the ions' polarisation beyond it. The motion and its forces are only those within the cell. By the forces that set off that motion, the phonons' mean energy is 50 meV, and so the Huang–Rhys factor is 25. That makes the band 0.60 eV wide at half its height in the cold, and 0.69 eV at 300 K. The two states' parabolas cross 1.4 eV up, which is the classical barrier to capture without light. Any error in DD-RSH-CAM's gap passes into these energies. This capture is at the level (+1/0), 3.96 eV above the valence-band top and 1.99 eV below the conduction-band bottom. That isn't among the levels above, since the state at a charge of +1 misses being stable by 0.11 eV where it comes nearest. In that state, with one unpaired electron and 47% of the atoms' spin on one In and one Nb, its nearest Nb (at first 1.87 Å away) moves about 0.35 Å outwards, and its 2 nearest In (at first 2.16 to 2.25 Å away) move by up to 0.1 Å outwards and 0.1 Å inwards.", "That near the conduction-band bottom, and at so high a charge, (−1/−2) may not lie in the gap at all, given the error of the correction for the cell's size.", "The levels on the other site are only for information, and are from r²SCAN's energies in the first supercell, counted from HSE06's valence-band top. On O2 it costs 0.01 eV more in mid-gap, and has (+2/0) at 3.02 eV; (0/−1) at 4.32 eV; (−1/−2) at 4.53 eV; (−2/−3) at 4.68 eV.", "The study in r²SCAN has these doubts, which the hybrid hasn't tested. A separate search, for the crystal's neutral vacancies, which our DFT code relaxed from a learned potential's guesses, found this defect lower without the larger supercell, with a formation energy at the valence-band top of 1.43 eV at a charge of 0, though perhaps on another site. So a stable charge or a level may be missing or wrong here.", "In the study in r²SCAN, the last electron at a charge of −2 is bound hardly more deeply, if at all, than one that traps itself in the perfect crystal, which gains 0.21 eV with its self-interaction avoided. So it may belong or pass to the host, and that charge may not be stable."]}, "run_times": {"this_property": ["Our DFT code, r²SCAN DFPT permittivity and Born charges with their ground state (12 atoms, 72 k-points, further k-points of its own for the field's response): 17 s on 4 vCPUs (Intel Xeon 6975P-C).", "Our DFT code, RPA@r²SCAN dielectric matrix at one q-point with its ground state (12 atoms, 4 k-points, 1,303 empty bands, 150 eV screening cutoff): 20 s on 16 vCPUs (AMD EPYC).", "Our DFT code, DD-RSH-CAM single point (12 atoms, 36 k-points): 25 s on 16 vCPUs (AMD EPYC).", "Our DFT code, DD-RSH-CAM's screened stand-in single point with band energies (12 atoms, 36 k-points, bands at 12 k-points): 74 s on 16 vCPUs (AMD EPYC).", "Our DFT code, r²SCAN single point (12 atoms, 72 k-points): 4 s on 4 vCPUs (AMD EPYC 9R45).", "Our DFT code, HSE06 single point with band energies (12 atoms, 36 k-points, bands at 12 k-points): 70 s on 16 vCPUs (AMD EPYC).", "Our DFT code, r²SCAN single point with band energies (12 atoms, 128 k-points, bands at 4 k-points): 10 s on 4 vCPUs (AMD EPYC).", "Our DFT code, r²SCAN DFPT Γ-point phonons, permittivity and Born charges with their ground state (12 atoms, 72 k-points, further k-points of its own for the field's response): 79 s on 4 vCPUs (Intel Xeon Platinum 8375C).", "pydefect, finite-size charge corrections, 44 runs: 2 to 4 s each on 4 vCPUs, summing to 2.0 min.", "Its runs, timed or not, include those on the perfect crystal, and the semilocal search for the defect's structures."]}}